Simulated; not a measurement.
{"formula": "KNp2S4", "space_group": "P2/m", "property": "band gap", "method": {"name": "HSE06, without phonons or spin–orbit coupling", "program": "dft", "known_error": "We have no test on such magnets, and in our tests on four magnetic dioxides of actinides HSE06 missed the measured gap by 0.3 eV on average."}, "notes": ["The least direct gap is taken within one spin.", "HSE06 with spin–orbit coupling isn't set up here for magnets.", "Spin–orbit coupling, which is left out, splits a partly filled f shell, and may change this gap markedly.", "Coordinates of k are in the reciprocal axes of the conventional cell.", "The remaining notes are on the crystal's structure and ground state.", "A partly filled 5f shell has several states in r²SCAN, and a calculation can end in one that is up to 0.1 eV per atom above the lowest, with another gap and another ranking of the magnetic orders.", "The ground state's moments on neptunium are the spins alone, without the orbital moments that spin–orbit coupling brings. The real moments on neptunium, and their order, may be quite different, or they may vanish.", "r²SCAN puts the filled 5f levels of neptunium too high and the empty ones too low, which can close a gap, and then makes its magnetic order unreliable.", "r²SCAN+rVV10 can give a metal moments that are too large, or that the real one lacks, and can choose the wrong order."], "caution": "The crystal's structure or ground state is in some doubt; see the notes after the results.", "structure": {"cell": {"a": 7.026, "b": 4.079, "c": 7.726, "beta": 107.71}, "sites": [["K", "1a", 0, 0, 0], ["Np", "1f", 0, 0.5, 0.5], ["Np", "1g", 0.5, 0, 0.5], ["S", "2m", 0.2246, 0, 0.6928], ["S", "2n", 0.2601, 0.5, 0.3023]], "relaxed_in": "r²SCAN+rVV10", "starting_structure": "a calculated one from the Alexandria database"}, "values": {"band_gap_eV": 0.67, "gap_type": "indirect", "valence_top_at": "Γ", "conduction_bottom_at": "zone-boundary point k = (0, 0.5, 0.5)", "least_direct_gap_eV": 1.04, "least_direct_gap_at": "zone-boundary point k = (0.5, 0, −0.5)", "band_gap_with_spin_orbit_eV": null}, "ground_state": {"method": "r²SCAN+rVV10", "program": "dft", "energy_above_hull_meV_per_atom": 54, "band_gap_eV": 0.0, "band_gap_with_spin_orbit_eV": 0.0, "magnetic_order": "ferromagnetic", "kind_of_order_is_decided_in_this_method": false}, "notes_on_the_results": {"notes": ["Both edges belong to the majority spin.", "The structure was relaxed as a metal's, since r²SCAN+rVV10 leaves it no gap.", "The remaining notes are on the crystal's structure and ground state.", "The magnetic order is undecided, since the lowest states are too close to rank with confidence."]}, "run_times": {"this_property": ["HSE06 single point with band energies, with its SCF unconverged, 2 runs (7 atoms, 72 k-points, bands at 6 k-points, spin-polarised): 49 s to 2.4 min each on 16 vCPUs (Intel Xeon).", "PBEsol+U single point, with its SCF unconverged (7 atoms, 12 k-points, spin-polarised): 37 s on 4 vCPUs (Intel Xeon).", "PBEsol+U single point, 2 runs (7 atoms, 12 k-points, spin-polarised): 15 s to 2.7 min each on 4 vCPUs (Intel Xeon).", "PBEsol+U search for the lowest filling of the orbitals (7 atoms, 12 k-points, spin-polarised, light settings): 2.4 min on 4 vCPUs (Intel Xeon).", "HSE06 single point with band energies (7 atoms, 72 k-points, bands at 6 k-points, spin-polarised): 7.6 min on 16 vCPUs (Intel Xeon).", "Together these used 3.3 vCPU-hours."]}}